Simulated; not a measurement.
{"material": "amorphous Ge₁₇Sn₁₄Se₆₉", "family": "selector and phase-change alloys", "design": {"base": "Se", "second": "Ge", "second_percent": 17, "third": "Sn", "third_percent": 14, "fourth": null, "fourth_percent": 0}, "nominal_atomic_percent": {"Ge": 17.0, "Se": 69.0, "Sn": 14.0}, "method": "A learned potential (a NEP) cooled 6 melts of about 100 atoms (starting temperature 1200 K) at 0.7 K/ps, under 0.3 GPa, and another, PET-MAD, annealed them. r²SCAN+rVV10 then relaxed each glass's atoms and volume at 0 K. The melts were cooled under a load, which was chosen to bring six trial glasses near their measured densities. So fast a quench leaves more disorder than a real glass has, and the composition may really crystallise or unmix. VASP then calculated the cells in r²SCAN+rVV10 at one k-point, without spin. A cell counts as relaxed if no force is over 0.15 eV/Å. A learned potential proposes how the ions follow a strain or a field, and directions in which it slides are pinned. That can leave one cell's modulus a fifth too high. The moduli are Voigt's averages, an upper bound. Neighbours are counted within 0.4 Å of the sum of their covalent radii but not across four-membered rings, and their means are over the atoms. The mean bond length averages each kind of bond's median. The formation energy is from the elements' crystals and molecules, whose runs had their own cutoff and k-meshes, with no correction. The electrons' responses are plain r²SCAN's. The spectrum is of independent electrons on a finer mesh, with the empty bands raised by HSE06's shift. Tauc's line is fitted where α is 100,000 to 400,000 per cm. The index is at 1550 nm, from that spectrum alone. The index leaves out the defects' absorption, below the Tauc gap or under 0.25 eV in r²SCAN. A nearly gapless cell's index can be a fifth from the others'.", "check_against_measurements": {"summary": "Against measurements on chalcogenide films and glasses, this method's mean error, and its root-mean-square error in a change, were: density 3% low and 4% (32 cases, and 1 with no value); Young's modulus 14% low and 20% (32 cases); index 7% high and 11% (18 cases); dielectric constant κ 4% high and 24% (8 cases, and 2 with no value); Tauc gap 22% low and 29% (27 cases). Over amorphous materials of all sorts, they were 1% high and 2% for 50 bond lengths, and 1% high and 13% for 53 coordination numbers. Between like materials the Tauc gap did no better than predicting no change. There were too few cases to judge dielectric constant κ. No formation energy or thermal conductivity was compared.", "properties": {"density": {"bar": "met", "least_change_taken_as_resolved": "10%"}, "Young's modulus": {"bar": "missed, with an error in a change of 20%, against a bar of 13% and 44% for predicting no change", "least_change_taken_as_resolved": "22%"}, "refractive index": {"bar": "missed, with an error in a change of 11%, against a bar of 3.5% and 22% for predicting no change", "least_change_taken_as_resolved": "13%"}, "mean bond length": {"bar": "missed, with an error in a change of 2.7% among films, against a bar of 2% and 22% for predicting no change", "least_change_taken_as_resolved": "4%"}, "mean coordination number": {"bar": "missed, with an error in a change of 13% (15% among films), against a bar of 10% and 69% for predicting no change", "least_change_taken_as_resolved": "17%"}}, "failed": {"Tauc gap, between like materials": "an error in a change of 29%, against a bar of 9% and 24% for predicting no change"}}, "remarks": ["Tauc's line is fitted to the cells' mean r²SCAN spectrum of independent electrons, raised by that much, where α is 100,000 to 400,000 cm⁻¹."], "density_g_per_cm3": {"mean": 4.521, "standard_error": 0.031, "cells": 6}, "youngs_modulus_gpa": {"mean": 16.987, "standard_error": 0.587, "cells": 6}, "refractive_index": {"mean": 2.666, "standard_error": 0.051, "cells": 4}, "static_dielectric_constant": {"mean": 11.199, "standard_error": 0.771, "cells": 4}, "tauc_gap_ev": {"mean": 1.346, "standard_error": 0.071, "cells": 4}, "mean_coordination": {"mean": 2.617, "standard_error": 0.015, "cells": 6}, "mean_bond_length_angstrom": {"mean": 2.459, "standard_error": 0.003, "cells": 6}, "formation_energy_ev_per_atom": {"mean": -0.222, "standard_error": 0.004, "cells": 6}, "reuss_lower_bound_on_youngs_modulus_gpa": 14.969, "neighbours": {"Ge": {"Se": {"number": 4.0, "median_distance_angstrom": 2.38}}, "Se": {"Ge": {"number": 0.986, "median_distance_angstrom": 2.38}, "Se": {"number": 0.333, "median_distance_angstrom": 2.356}, "Sn": {"number": 0.744, "median_distance_angstrom": 2.586}}, "Sn": {"Se": {"number": 3.667, "median_distance_angstrom": 2.586}}}, "spectrum": {"note": "Near and below the gap it includes the defect states that so fast a quench leaves.", "photon_energy_ev": [0.3, 0.8, 1.3, 1.8, 2.3, 2.8, 3.3, 3.8, 4.3], "epsilon_2": [0.0, 0.0, 0.133, 0.974, 3.058, 4.822, 5.962, 6.356, 6.728]}, "notes_on_the_results": {"remarks": ["HSE06's highest filled and lowest empty levels at Γ, which may be a defect's, lie 1.32, 1.74, 1.10, 1.28 eV apart in the cells. It puts the six levels on each side of the gap 0.51 eV further apart, on average, than r²SCAN does.", "The cells' own indices are 2.728, 2.531, 2.762, 2.635, and those cells' mean density is 4.520 g/cm³."]}, "run_times": ["melt and quench on a learned NEP in LAMMPS, and an anneal on PET-MAD-S 1.6, 6 runs (100 atoms): 1,146 to 1,347 s each on 4 vCPUs (AMD EPYC).", "r²SCAN+rVV10 relaxation in VASP, 6 runs (100 atoms): 515 to 937 s each on 16 vCPUs (AMD EPYC, Intel Xeon).", "r²SCAN response to a field in VASP, 4 runs (100 atoms): 1,128 to 2,707 s each on 16 vCPUs (AMD EPYC, Intel Xeon).", "r²SCAN+rVV10 force constants in VASP, 4 runs (100 atoms): 568 to 713 s each on 16 vCPUs (AMD EPYC, Intel Xeon).", "r²SCAN+rVV10 elastic constants in VASP, 6 runs (100 atoms): 695 to 1,497 s each on 16 vCPUs (AMD EPYC, Intel Xeon).", "HSE06 levels in VASP, 4 runs (100 atoms): 207 to 281 s each on 16 vCPUs (AMD EPYC).", "r²SCAN optical spectrum in VASP, 4 runs (100 atoms): 349 to 914 s each on 16 vCPUs (AMD EPYC, Intel Xeon)."]}